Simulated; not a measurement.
{"formula": "Ti6Fe5Ir", "space_group": "Immm", "property": "magnetic moments under pressure", "method": {"name": "r²SCAN, from cells of slightly less and more volume with the shape and atoms relaxed, at 0 K", "program": "dft", "known_error": "In our tests of r²SCAN on three strongly magnetic metals, the net moment's fall with pressure was within 12% of the measured one in two of them, but three times too small in YFe₂, and in 29 crystals whose d ln m/d ln V was 1 or more, another meta-GGA found no magnetic order in half, and typically differed by a factor of two in the rest."}, "notes": ["The values leave out spin–orbit coupling.", "The remaining notes are on the crystal's structure and ground state.", "r²SCAN puts the magnetic metals Cr, Fe and Co too low in energy beside many of their compounds, so one that has been made can seem unstable, most of all where that element is among its competing phases.", "r²SCAN can give a metal moments that are too large, or that the real one lacks, and can choose the wrong order."], "structure": {"cell": {"a": 4.242, "b": 5.993, "c": 12.699}, "sites": [["Ti", "4g", 0, 0.2417, 0], ["Ti", "8l", 0, 0.2541, 0.33], ["Fe", "2b", 0, 0.5, 0.5], ["Fe", "4i", 0, 0, 0.1667], ["Fe", "4j", 0.5, 0, 0.3341], ["Ir", "2c", 0.5, 0.5, 0]], "relaxed_in": "r²SCAN", "starting_structure": "a guess, made by putting other elements into another crystal's structure, and relaxing or resizing it with learned potentials"}, "values": {"log_moment_slope_with_log_volume": null, "hydrostatic_bulk_modulus_GPa": null}, "ground_state": {"method": "r²SCAN", "program": "dft", "energy_above_hull_meV_per_atom": 3, "magnetic_order": "ferrimagnetic"}, "notes_on_the_results": {"notes": ["Under pressure the stress doesn't follow the strain smoothly, as happens near a transition, so the numbers that follow may be far off, and don't count as results. With 2% less and more volume (steps of 0.02 in ln V), and the shape and atoms relaxed, in the same magnetic order, the pressure changes by +2.94 and −0.45 GPa, which is a bulk modulus of 84.8 GPa. Each 1% of volume changes a by 0.34%, b by 0.31% and c by 0.35%. The integral of the spin density's size, which is 1.07 μB per atom, changes by −12.05% when squeezed and by +26.40% when stretched. Those make no single slope, as where the spin state changes. The squeezed side alone gives a d ln m/d ln V of 6.02 and the stretched side 13.20, and neither counts as a result."]}, "run_times": {"this_property": ["r²SCAN relaxation in a fixed cell, 8 runs (12 atoms, 540 k-points, spin-polarised): from 55 s to 2.0 min (both of those: 3 steps) on 16 vCPUs, summing to 10 min."]}}